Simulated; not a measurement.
{"formula": "NaBr", "space_group": "Fm-3m", "property": "sound speeds, the Debye temperature, and rough estimates of the thermal conductivity", "method": {"name": "Christoffel's equation for sound, starting from the crystal as relaxed in PBEsol", "program": "dft", "run_in": "PBEsol", "by_quantity": ["Debye temperature, longitudinal speed of sound, transverse speed of sound: PBEsol, from the elastic constants"], "in_general": "The elastic constants, from strained cells in the ground state's own method, give the speeds and the Debye temperature. Cahill's model gives the conductivity of a glass, and Slack's formula a rough one for the crystal, with no scattering calculated and the anharmonicity guessed from Poisson's ratio. In our test on 51 measured crystals, with r²SCAN's elastic constants, Slack's was typically off by a factor of 2.6, either way. The ground state's own program gives the stresses. Our own scripts fit the elastic constants to them, and apply the published formulas."}, "structure": {"cell": {"a": 5.927}, "sites": [["Na", "4a", 0, 0, 0], ["Br", "4b", 0.5, 0.5, 0.5]], "relaxed_in": "PBEsol", "starting_structure": "a measured one from the Crystallography Open Database"}, "values": {"longitudinal_sound_speed_of_a_polycrystal_in_km/s": 3.39, "shear_sound_speed_of_a_polycrystal_in_km/s": 1.93, "Debye_mean_of_the_sound_speeds_in_km/s": 2.12, "highest_sound_speed_in_any_direction_in_km/s": 3.72, "lowest_sound_speed_in_any_direction_in_km/s": 1.69, "acoustic_impedance_of_a_polycrystal_in_MRayl": 11.1, "Debye_temperature_from_the_elastic_constants_in_K": 213, "least_lattice_thermal_conductivity_at_300_K_by_Cahill's_model_in_W/(m_K)": 0.44, "lattice_thermal_conductivity_at_300_K_by_Slack's_formula_in_W/(m_K)": 4.0}, "notes_on_the_results": {"notes": ["Sound, from the elastic constants by the DFT code's PBEsol: in a polycrystal 3.39 km/s lengthwise and 1.93 in shear, from a bulk modulus of 21.5 GPa, a shear modulus of 12.2 GPa and a density of 3.28 g/cm³. Its acoustic impedance is 11.1 MRayl.", "The three waves' speeds in km/s are 3.72, 1.69 and 1.69 along a. Over all directions they range from 1.69 to 3.72.", "Debye temperature: 213 K, from a mean speed of 2.12 km/s, which is over the single crystal's directions and weights the slowest waves most.", "Cahill's model gives 0.44 W/(m K) at 300 K for the conductivity that its lattice would have as a glass, which is roughly the least that it could have.", "Slack's formula gives 4 W/(m K) at 300 K, for 2 atoms in the primitive cell and a Grüneisen parameter of 1.56, which is only guessed from Poisson's ratio, 0.26. No scattering of phonons was calculated."]}, "run_times": {"this_calculation": ["PBEsol relaxation in a fixed cell for the elastic constants, 2 runs (2 atoms, 7×7×7 k-mesh, 1 step): 1 s each on 4 vCPUs (Intel Xeon)."]}}